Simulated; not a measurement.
{"formula": "Ir3Zn", "space_group": "I4/mmm", "property": "optical response and colour of a metal", "method": {"name": "r²SCAN", "program": "dft", "known_error": "In our tests on 21 metals, its reflectance near 633 nm missed the measured one by 4 percentage points in the median, but by 19 to 28 in copper, TiN and AuAl₂, and in an earlier test by 38 in VN."}, "notes": ["The spectrum is that of independent particles, without local fields or spin–orbit coupling. The free electrons' damping isn't calculated, but taken as 0.1 eV. The transitions between bands are smeared by 0.1 eV, and their lifetimes, which would smooth peaks and dips, are left out.", "A reflectance is a flat surface's at normal incidence, and the colour is that of its mirror reflection in daylight. They and ε are means over polarisations. The film is free-standing and has that mean ε, and the sunlight is AM1.5G. The sphere is far smaller than the wavelength, and a value for a range is a mean over photon energy.", "The lowest plasmon is taken as the first energy at which ε₁ rises through zero with an ε₂ under 2, or under 5 if that zero is sharp."], "structure": {"cell": {"a": 3.839, "c": 7.585}, "sites": [["Ir", "2a", 0, 0, 0], ["Ir", "4d", 0, 0.5, 0.25], ["Zn", "2b", 0, 0, 0.5]], "relaxed_in": "r²SCAN", "starting_structure": "a calculated one from the Alexandria database"}, "values": {"unscreened_plasma_energy_of_free_electrons_eV": 5.13, "least_unscreened_plasma_energy_over_polarisations_eV": 4.06, "polarisation_of_plasmon_and_onset": "across c", "lowest_plasmon_eV": null, "interband_onset_eV": null, "reflectance_percent": {"450 nm": 64, "550 nm": 66, "633 nm": 67, "650 nm": 67}, "permittivity_at_633_nm": {"ε1": -4.9, "ε2": 37}, "interband_ε2": {"0.5 eV": 51, "0.75 eV": 67, "1 eV": 59, "1.25 eV": 52, "1.5 eV": 48, "2 eV": 36, "3 eV": 23, "5 eV": 6.2}, "plasmonic_quality_−ε1/ε2_at_633_nm": 0.13, "colour_CIELAB": {"L*": 85, "a*": 0, "b*": 1, "C*": 1}, "sunlight_absorbed_by_an_opaque_piece_percent": 33, "daylight_through_a_10_nm_film_percent": 11, "width_of_hyperbolic_range_eV": 0.0, "absorption_of_a_small_sphere_in_water_um2_per_um3": {"400 to 700 nm": 8.8, "700 to 1350 nm": 2.7}, "mean_interband_ε2_from_800_to_2500_nm": 56}, "ground_state": {"method": "r²SCAN", "program": "dft", "energy_above_hull_meV_per_atom": 41, "magnetic_order": "none"}, "notes_on_the_results": {"notes": ["The free electrons' plasma energy is 5.13 eV (5.6 across c and 4.1 along c). The plasmon is given for light polarised across c, where the crystal conducts best. That polarisation's ε₁ first rises through zero at 0.68 eV, but with an ε₂ of 82 that is too damped to count as a plasmon. That polarisation has no plasmon up to 24 eV.", "Up to 8 eV, the mean ε₂ of the transitions between bands has a local peak of 71 at 0.8 eV. For light polarised across c, the ε₂ of the transitions between bands is already over 1 at 0.3 eV, the lowest energy that is looked at, so no onset is given.", "At 633 nm, by axis, ε is −16 + 37i across c and 17 + 37i along c. Depending on the polarisation, it reflects 71% across c and 59% along c, a contrast of 12 points.", "The absorption of a small sphere of it in water has no strong, clear peak between 0.5 and 5 eV, but rises to 76 μm² per μm³ by 5 eV. The sphere's plasmon needs ε₁ near −3.5 and a small ε₂.", "From 1.26 eV to 2.59 eV, ε₁ is negative for one polarisation and positive for another, and that is the widest of several such stretches. But to count as hyperbolic it has to be larger in size than ε₂ in both, and no such range is 0.05 eV wide. Within that stretch it comes nearest at 2.00 eV, where ε is −16 + 35i across c and 17 + 38i along c.", "The remaining notes are on the crystal's structure and ground state.", "The crystal lies 41 meV per atom above another structure of this formula, one from OQMD in space group Imm2."]}, "run_times": {"this_property": ["r²SCAN single point with independent-particle optics (4 atoms, 1,024 k-points, 66 bands, k·p interpolation between the k-points): 26 s on 4 vCPUs (AMD EPYC)."]}}